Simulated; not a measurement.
{"formula": "MgRhGe", "space_group": "I4/mmm", "property": "relaxed structure and formation energy", "method": {"name": "r²SCAN", "program": "dft", "known_error": "On alloys and other crystals with few anions or none in our tests, it missed measured formation enthalpies by 0.05 eV per atom and volumes by 1.5% on average. Its competing phases and elements may have used any of our builds. Put on one zero, their energies agreed within 0.13 meV per atom in nine of ten, but about one magnetic run in fifty ended in another state."}, "notes": ["A learned potential took the relaxation's first steps, and DFT finished it. No distortion of lower symmetry was looked for, except any that an order of spins or orbitals brings, so the crystal may be unstable against one.", "The hull is built from a list of measured and predicted phases of these elements, in the same method. Most of those were relaxed by a learned potential and then loosely by DFT, which in a few left the potential's cell as it was.", "In our tests the cohesive energies of 22 transition metals missed by 0.4 eV per atom on average, and a compound carries its elements' errors in proportion.", "The states at the Fermi level are averaged over about 0.1 eV.", "The formation energy is relative to hcp Mg, fcc Rh and diamond Ge."], "structure": {"cell": {"a": 4.077, "c": 12.249}, "sites": [["Mg", "4e", 0, 0, 0.1491], ["Rh", "4c", 0, 0.5, 0], ["Ge", "4e", 0, 0, 0.3765]], "relaxed_in": "r²SCAN", "before_relaxation": {"source": "a calculated one from the Alexandria database", "space_group": "I4/mmm", "cell": {"a": 4.112, "c": 12.317}, "sites": [["Mg", "4e", 0, 0, 0.1494], ["Rh", "4c", 0, 0.5, 0], ["Ge", "4e", 0, 0, 0.3751]]}}, "values": {"formation_energy_eV_per_atom": -0.568, "energy_above_hull_meV_per_atom": 37, "cohesive_energy_eV_per_atom": 4.25, "band_gap_eV": 0.0, "states_at_fermi_level_per_eV_per_atom": 0.21, "unenhanced_sommerfeld_coefficient_mJ_per_K2_per_mol_of_atoms": 0.5, "density_g_per_cm3": 6.52, "volume_Å3_per_atom": 16.96, "magnetic_order": "none", "dimensions_of_bonding": 3, "is_polar": false, "nearest_neighbours_Å": {"Rh–Ge": 2.54, "Mg–Rh": 2.74}, "neighbours": {"Mg": "4 Rh at 2.74 Å and 5 Ge (1 at 2.78 and 4 at 2.90 Å)", "Rh": "4 Ge at 2.54 Å, 4 Mg at 2.74 Å and 4 Rh at 2.88 Å", "Ge": "4 Rh at 2.54 Å and 5 Mg (1 at 2.78 and 4 at 2.90 Å)"}, "shortest_distances_of_other_pairs_Å": {"Ge–Ge": 3.03, "Mg–Mg": 3.65}, "lowest_mixture_of_other_formulas": [{"formula": "Mg3Rh2Ge2", "space_group": "Pbcm", "share_of_atoms": 0.778, "formation_energy_eV_per_atom": -0.564, "structure_is_by_analogy": true}, {"formula": "RhGe", "space_group": "Pnma", "share_of_atoms": 0.222, "formation_energy_eV_per_atom": -0.558, "structure_is_from": "the Materials Project"}], "energy_above_that_mixture_meV_per_atom": -5}, "notes_on_the_results": {"notes": ["The crystal lies 37 meV per atom above another structure of this formula, one from Alexandria in space group Pnma. That structure has a formation energy of −0.605 eV per atom and 16.2 Å³ per atom, and is listed with 12 atoms in its primitive cell. On its own mesh of k-points, that structure's gap is zero in r²SCAN.", "No lower state came from starting with parallel spins.", "Its electrons could fill whole bands, but these overlap the next by at least 1.81 eV."]}, "run_times": {"relaxation_and_ground_state": ["The learned potential PET-MAD, first guess at the structure, which DFT may not use (6 atoms): 11 s on 4 vCPUs (AMD EPYC).", "r²SCAN single point, 5 runs (6 atoms): from 5 s (288 k-points, light settings) to 11 s (288 k-points, spin-polarised, light settings) on 4 vCPUs (Intel Xeon), summing to 37 s.", "r²SCAN relaxation (6 atoms, 400 k-points, 5 steps): 18 s on 4 vCPUs (Intel Xeon).", "r²SCAN single point with band energies (6 atoms, 512 k-points, bands at 187 k-points): 19 s on 4 vCPUs (Intel Xeon).", "Together these used 5.7 vCPU-minutes."]}}